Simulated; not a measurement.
{"formula": "Sr2MgPt3Si4", "space_group": "P-4m2", "property": "plasma frequency and Fermi velocity", "method": {"name": "r²SCAN", "program": "The DFT code and BoltzTraP2 26.3.1", "known_error": "In our tests on 28 metals, its plasma frequencies missed the measured ones by 13% in the median and were mostly too high, most of all in the magnets Fe and FeSn, at 1.7 and 2.6 times the measured."}, "notes": ["BoltzTraP2 interpolated the bands from 680 irreducible k-points. The sums over the Fermi surface are at 300 K, without spin–orbit coupling. The plasma frequency is Drude's, unscreened. All electrons are taken to have one mean free path λ, which isn't calculated. Correlations that make electrons heavier are left out."], "values": {"plasma_frequency_eV": 4.73, "rms_fermi_velocity_1e5_m_per_s": 6.43, "resistivity_times_mean_free_path_1e-16_ohm_m2": 14.7, "lowest_plasma_frequency_eV": 3.4, "highest_plasma_frequency_eV": 5.27, "resistivity_times_mean_free_path_along_best_axis_1e-16_ohm_m2": 12.0, "resistivity_times_mean_free_path_along_worst_axis_1e-16_ohm_m2": 26.3}, "structure": {"cell": {"a": 4.294, "c": 10.272}, "sites": [["Sr", "2g", 0, 0.5, 0.2561], ["Mg", "1a", 0, 0, 0], ["Pt", "1b", 0.5, 0.5, 0], ["Pt", "2g", 0, 0.5, 0.6152], ["Si", "1c", 0.5, 0.5, 0.5], ["Si", "1d", 0, 0, 0.5], ["Si", "2g", 0, 0.5, 0.8556]], "relaxed_in": "r²SCAN", "starting_structure": "a calculated one from the Alexandria database"}, "ground_state": {"method": "r²SCAN", "program": "dft", "energy_above_hull_meV_per_atom": 61, "magnetic_order": "none"}, "notes_on_the_results": {"notes": ["The plasma frequency is 5.27 eV in the ab plane and 3.40 along c, with a root mean square of 4.73. On their own k-mesh, these sums have 0.39 states per eV and atom at the Fermi level.", "The resistivity times λ is 12.0 × 10⁻¹⁶ Ω m² in the ab plane and 26.3 along c, with a harmonic mean of 14.7."]}, "run_times": {"this_property": ["r²SCAN single point with band energies (10 atoms, 256 k-points, bands at 50 k-points): 27 s on 4 vCPUs (AMD EPYC).", "r²SCAN single point with band energies, 6 runs (10 atoms, 256 k-points): from 12 s (bands at 276 k-points) to 24 s (bands at 680 k-points) on 16 vCPUs (AMD EPYC), summing to 1.8 min.", "BoltzTraP2, band interpolation and Boltzmann transport, 4 runs (10 atoms, 7 bands): from 6 s (50 irreducible k-points) to 8 s (680 irreducible k-points) on 4 vCPUs (Intel Xeon), summing to 26 s.", "Together these used 32 vCPU-minutes."]}}